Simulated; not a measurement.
{"material": "amorphous Hf₅₉Ta₄₁ oxide", "family": "amorphous high-κ oxides", "design": {"base": "Hf", "second": "Ta", "second_percent": 41, "third": null, "third_percent": 0, "fourth": null, "fourth_percent": 0, "nitrogen": 0}, "nominal_atomic_percent": {"Hf": 18.41, "O": 68.8, "Ta": 12.79}, "method": "One cell of this glass, which learned potentials quenched from the melt and DFT then relaxed. One cell's values scatter about the glass's. Springs kept the hot anions from pairing. So fast a quench leaves more disorder than a real glass has, and the composition may really crystallise or unmix. VASP then calculated the cells in r²SCAN+rVV10 at one k-point, without spin. A learned potential proposes how the ions follow a strain or a field, and directions in which it slides are pinned. That can leave one cell's modulus a fifth too high. The moduli are Voigt's averages, an upper bound. Neighbours are counted within 1.32 times the cation's usual distance to its three nearest anions, and their means are over the cations. The mean bond length averages each kind of bond's median. The formation energy is from the elements' crystals and molecules, with no correction. The electrons' responses are plain r²SCAN's. The spectrum is of independent electrons on a finer mesh, with the empty bands raised by HSE06's shift. Tauc's line is fitted where α is 30,000 to 200,000 per cm, and no gap is given where it ends well below the cells' lowest transitions. The index is at 633 nm, from ε∞ in a finite field, with that spectrum's dispersion.", "check_against_measurements": {"summary": "Against measurements on dense films and bulk glasses of oxides and oxynitrides, this method's mean error, and its root-mean-square error in a change, were: density 1% low and 5% (45 cases); Young's modulus 18% low and 21% (29 cases); index 1% high and 3% (34 cases); dielectric constant κ 3% low and 37% (76 cases); Tauc gap 13% low and 23% (31 cases, and 1 with no value). Over amorphous materials of all sorts, they were 1% high and 2% for 50 bond lengths, and 1% high and 13% for 53 coordination numbers. No formation energy or thermal conductivity was compared.", "properties": {"density": {"bar": "met", "least_change_taken_as_resolved": "12%"}, "Young's modulus": {"bar": "missed, with an error in a change of 21% (23% among films), against a bar of 11% and 64% for predicting no change", "least_change_taken_as_resolved": "26%"}, "refractive index": {"bar": "missed, with an error in a change of 4.1% among films, against a bar of 3.5% and 19% for predicting no change", "least_change_taken_as_resolved": "7%"}, "dielectric constant κ": {"bar": "missed, with an error in a change of 37% (45% among films), against a bar of 15% and 90% for predicting no change", "least_change_taken_as_resolved": "57%"}, "Tauc gap": {"bar": "missed, with an error in a change of 23%, against a bar of 9% and 39% for predicting no change", "least_change_taken_as_resolved": "26%"}, "mean bond length": {"bar": "missed, with an error in a change of 2.7% among films, against a bar of 2% and 22% for predicting no change", "least_change_taken_as_resolved": "4%"}, "mean coordination number": {"bar": "missed, with an error in a change of 13% (15% among films), against a bar of 10% and 69% for predicting no change", "least_change_taken_as_resolved": "17%"}}}, "atoms_in_the_cell": {"Hf": 18, "O": 66, "Ta": 12}, "density_g_per_cm3": 8.831, "youngs_modulus_gpa": 133.518, "mean_coordination": 6.333, "mean_bond_length_angstrom": 2.074, "formation_energy_ev_per_atom": -3.441, "static_dielectric_constant": 16.192, "refractive_index": 2.101, "tauc_gap_ev": 5.088, "bulk_modulus_gpa": 107.231, "shear_modulus_gpa": 51.652, "electronic_dielectric_constant": 4.266, "hse06_gap_between_levels_at_gamma_ev": 5.092, "failures": [], "structure_from_the_learned_potential": {"cubic_cell_side_angstrom": 10.701, "positions_angstrom": {"Hf": [[5.476, 5.532, 0.963], [8.289, 6.265, 2.735], [4.746, 1.113, 7.946], [0.094, 6.414, 0.014], [2.557, 3.772, 9.947], [6.06, 4.394, 4.488], [10.188, 8.263, 7.982], [2.872, 7.935, 2.0], [0.112, 10.658, 2.679], [7.66, 6.025, 9.32], [7.844, 9.788, 3.634], [8.873, 5.674, 5.91], [1.378, 5.511, 7.254], [8.421, 3.455, 0.602], [2.359, 2.525, 4.711], [8.209, 8.623, 0.59], [2.971, 0.706, 0.355], [0.423, 8.013, 4.611]], "O": [[8.192, 7.106, 7.346], [5.483, 9.811, 7.801], [6.416, 9.867, 0.58], [10.668, 6.953, 6.393], [0.798, 1.794, 3.3], [8.275, 4.647, 7.782], [10.444, 4.415, 6.525], [7.232, 8.991, 5.393], [2.003, 2.471, 0.857], [4.069, 4.466, 0.183], [3.676, 8.258, 8.9], [6.153, 1.771, 9.252], [2.832, 7.095, 6.635], [6.724, 8.181, 9.358], [9.026, 10.107, 1.889], [9.794, 6.519, 4.143], [7.493, 8.109, 2.6], [0.365, 1.561, 8.593], [3.4, 1.134, 3.679], [4.186, 9.718, 5.422], [1.626, 4.137, 3.354], [6.153, 2.339, 4.394], [10.085, 1.994, 1.088], [8.056, 3.818, 5.14], [3.189, 1.986, 9.245], [7.343, 6.638, 0.62], [9.685, 7.275, 1.476], [9.044, 2.127, 7.008], [0.863, 4.082, 8.678], [1.473, 9.25, 3.051], [9.395, 4.9, 9.985], [7.361, 6.091, 4.628], [6.651, 4.864, 2.516], [3.96, 6.12, 2.468], [0.765, 6.811, 8.796], [8.702, 9.645, 7.56], [2.96, 10.474, 7.626], [3.535, 9.583, 1.049], [6.024, 10.569, 3.453], [6.345, 0.972, 6.43], [1.995, 6.975, 3.829], [0.725, 9.339, 6.396], [1.082, 4.684, 0.594], [5.407, 7.52, 6.872], [4.731, 7.431, 0.613], [6.864, 4.389, 10.514], [0.382, 9.871, 8.918], [4.472, 0.006, 9.812], [3.899, 1.83, 6.135], [1.694, 7.349, 0.689], [2.378, 4.501, 5.724], [0.912, 0.036, 0.681], [5.618, 4.17, 6.568], [1.178, 1.495, 5.996], [8.607, 0.943, 4.335], [5.728, 5.817, 8.731], [8.767, 10.327, 10.113], [9.884, 9.456, 4.159], [4.096, 3.753, 3.844], [3.193, 4.957, 8.247], [9.001, 2.347, 9.657], [9.24, 7.607, 9.715], [7.339, 1.944, 1.313], [9.546, 4.366, 2.084], [4.567, 1.582, 1.175], [4.656, 5.927, 5.098]], "Ta": [[7.105, 8.81, 7.199], [9.742, 3.476, 8.197], [4.904, 0.745, 4.674], [0.604, 3.347, 1.956], [7.788, 1.969, 5.594], [3.855, 8.659, 6.974], [10.201, 0.713, 10.154], [3.148, 5.406, 4.075], [4.686, 5.611, 7.223], [5.009, 8.813, 10.09], [6.095, 1.055, 0.295], [1.174, 0.224, 7.346]]}}, "structure_relaxed_by_dft": {"cubic_cell_side_angstrom": 10.659, "positions_angstrom": {"Hf": [[5.47, 5.509, 0.957], [8.278, 6.24, 2.726], [4.731, 1.125, 7.909], [0.101, 6.397, 0.017], [2.537, 3.772, 9.918], [6.045, 4.363, 4.458], [10.147, 8.227, 7.947], [2.908, 7.908, 1.993], [0.097, 10.629, 2.69], [7.632, 6.002, 9.269], [7.801, 9.745, 3.609], [8.85, 5.647, 5.885], [1.367, 5.486, 7.223], [8.357, 3.455, 0.646], [2.348, 2.521, 4.705], [8.167, 8.589, 0.579], [2.945, 0.72, 0.339], [0.447, 7.989, 4.586]], "O": [[8.161, 7.086, 7.318], [5.438, 9.763, 7.788], [6.373, 9.808, 0.576], [10.62, 6.921, 6.367], [0.797, 1.802, 3.308], [8.238, 4.634, 7.744], [10.408, 4.381, 6.497], [7.192, 8.949, 5.359], [1.985, 2.467, 0.862], [4.062, 4.448, 0.186], [3.622, 8.212, 8.857], [6.13, 1.782, 9.21], [2.793, 7.055, 6.582], [6.702, 8.145, 9.308], [8.989, 10.069, 1.867], [9.774, 6.492, 4.127], [7.452, 8.072, 2.582], [0.351, 1.569, 8.589], [3.371, 1.128, 3.647], [4.173, 9.684, 5.386], [1.624, 4.14, 3.371], [6.142, 2.313, 4.377], [10.034, 1.996, 1.121], [8.04, 3.793, 5.115], [3.156, 1.984, 9.2], [7.32, 6.605, 0.609], [9.658, 7.267, 1.475], [8.995, 2.098, 7.005], [0.853, 4.069, 8.659], [1.48, 9.229, 3.044], [9.36, 4.873, 9.956], [7.334, 6.061, 4.614], [6.677, 4.803, 2.487], [4.006, 6.103, 2.481], [0.771, 6.79, 8.761], [8.679, 9.622, 7.507], [2.955, 10.448, 7.597], [3.537, 9.545, 1.0], [5.989, 10.535, 3.384], [6.32, 0.929, 6.395], [1.996, 6.941, 3.778], [0.758, 9.288, 6.369], [1.084, 4.676, 0.601], [5.371, 7.489, 6.846], [4.704, 7.394, 0.606], [6.831, 4.363, 10.447], [0.369, 9.84, 8.89], [4.452, 0.025, 9.762], [3.881, 1.834, 6.095], [1.71, 7.311, 0.702], [2.41, 4.476, 5.73], [0.896, 0.038, 0.695], [5.618, 4.122, 6.546], [1.157, 1.509, 5.989], [8.604, 0.939, 4.285], [5.698, 5.793, 8.704], [8.682, 10.288, 10.054], [9.838, 9.404, 4.148], [4.097, 3.733, 3.806], [3.173, 4.953, 8.237], [8.945, 2.339, 9.657], [9.209, 7.579, 9.677], [7.304, 1.92, 1.335], [9.513, 4.386, 2.092], [4.538, 1.585, 1.169], [4.661, 5.9, 5.087]], "Ta": [[7.07, 8.785, 7.179], [9.698, 3.46, 8.194], [4.882, 0.734, 4.633], [0.599, 3.339, 1.964], [7.772, 1.943, 5.567], [3.814, 8.625, 6.94], [10.131, 0.709, 10.132], [3.144, 5.388, 4.058], [4.67, 5.57, 7.187], [4.965, 8.786, 10.039], [6.065, 1.042, 0.289], [1.164, 0.233, 7.331]]}}, "run_times": ["melt and quench on the learned potential PET-MAD-S 1.6, 6 runs (96 to 103 atoms): 3,881 to 7,581 s each on 4 vCPUs (AMD EPYC, Intel Xeon).", "r²SCAN+rVV10 relaxation in VASP, 6 runs (96 to 103 atoms): 261 to 752 s each on 16 vCPUs (AMD EPYC, Intel Xeon).", "r²SCAN response to a field in VASP, 4 runs (96 to 103 atoms): 827 to 2,095 s each on 16 vCPUs (AMD EPYC, Intel Xeon).", "r²SCAN+rVV10 force constants in VASP, 4 runs (96 to 103 atoms): 476 to 887 s each on 16 vCPUs (AMD EPYC, Intel Xeon).", "r²SCAN+rVV10 elastic constants in VASP, 6 runs (96 to 103 atoms): 1,037 to 1,382 s each on 16 vCPUs (AMD EPYC, Intel Xeon).", "HSE06 levels in VASP, 4 runs (96 to 103 atoms): 204 to 336 s each on 16 vCPUs (AMD EPYC, Intel Xeon).", "r²SCAN optical spectrum in VASP, 4 runs (96 to 103 atoms): 518 to 847 s each on 16 vCPUs (AMD EPYC, Intel Xeon)."]}